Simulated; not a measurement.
{"material": "amorphous SiO₂/largely crystalline HfO₂ with an oxide layer of 75% Mo and 25% Pb", "family": "dipole layers between amorphous silica and largely crystalline hafnia", "design": {"dopant": "Mo", "codopant": "Pb", "share": 25}, "added_cations_1e14_per_cm2": {"Mo": 5.44, "Pb": 1.81}, "method": "Learned potentials made this structure. NEP89 quenched the two films, and PET-MAD relaxed them, and then, with every mass set to 25 u, melted the middle of the stack at 5000 K, held it at 3200 K for 4.5 ps, cooled it to 1400 K in 9 ps and then to 100 K, and relaxed it. r²SCAN at 500 eV (PAW, Γ point, dipole correction) then relaxed it for up to 12 steps, towards 0.12 eV/Å. Atoms tagged 0 stayed where the potentials put them, and those tagged 2 moved as one body. The undoped stacks' and crystalline oxides' values were calculated beforehand in the DFT code, with the same PAW files. A threshold shift is the vacuum step of a blank, which is the same stack with a layer of HfO₂, less this stack's.", "check_against_measurements": "This method missed its check: for six elements, differences between mean shifts were 0.32 V off, where 0.25 was allowed and predicting no change gives 0.44. That supports a large change's direction, and not its size. The other quantities are unchecked. No measured shift was compared for Mo. No measured shift was compared for Pb.", "limits": "There is no silicon channel, gate metal or fixed charge, and the layer was put at the interface by hand. The potentials have no explicit long-range electrostatics. PET-MAD's energies favour large dipoles more than r²SCAN's do, so it probably exaggerates differences between layers. The slab's free faces can set its gap. The melt's height is fixed by an assumed volume for each oxide, which the added thickness mostly repeats.", "note": "This is one small glass. Its step scatters from glass to glass by 0.6 to 1.2 V, depending on the layer, so only the mean of many is a prediction. A state's shares are as the DFT code divides it among the atoms, and another division would give other shares.", "zero_of_the_shifts": "The blank only adds HfO₂ to HfO₂, which should shift nothing, yet its vacuum step lies 0.26 ± 0.05 V from that of the stack with no layer, for an unknown cause. So the zero of these shifts is unsure by about that much, and those from the blank were mostly more negative than the measured ones.", "threshold_shift_of_all_cells_V": {"mean": -0.467, "standard_error": 0.072, "cells": 124, "mean_from_the_stack_with_no_layer": -0.209}, "r2SCAN": {"vacuum_step_hafnia_less_silica_eV": -1.051, "slab_gap_eV": 2.614, "highest_filled_state_shares": {"O": 0.95, "Si": 0.0, "Hf": 0.05, "Mo": 0.0, "Pb": 0.0}, "lowest_empty_state_shares": {"O": 0.39, "Si": 0.0, "Hf": 0.02, "Mo": 0.59, "Pb": 0.01}, "threshold_shift_V": -0.474, "largest_force_left_eV_per_angstrom": 0.365, "dopants": {"Mo": {"effective_coordination_number": 3.96, "oxygen_bond_angstrom": 1.781, "share_of_its_oxygens_on_Si": 0.04, "share_of_its_oxygens_on_Hf": 0.48}, "Pb": {"effective_coordination_number": 3.4, "oxygen_bond_angstrom": 2.361, "share_of_its_oxygens_on_Si": 0.29, "share_of_its_oxygens_on_Hf": 0.29}}, "Si_O_Si_bridges": 47, "oxygens_on_one_Si": 2, "O_O_bonds": 0}, "structure_from_the_learned_potentials": {"cell_angstrom": [10.5, 10.5, 31.0], "elements": "O Si Si O O O Si O O O O Si O Si Si O Si Si O O O Si Si O O O O O O O O O Si O O O Si Si O O O Si O O O O Si O Si O Si O O O O Si O O Si Si O O Si Si O O Si O Si O O O Hf O O Hf O O Hf O O O Hf Hf Hf O O Hf O O Hf O O Hf O O O Hf O O O O O O Hf Hf O O O O O O O O O O O Hf Hf O O O O O O Hf Hf O O Hf O O Hf Hf Hf O O O O Hf O Hf Hf Hf Mo O O O Mo O O O O Mo O O O Pb O O O O O Pb O O Mo O Mo O Mo O", "tags": "1101111001111010111110111011011110010100000000110000011001111100100100001221221122211221221112221111111221112112122212211121221222112222211112211111111111111111111111111111", "positions_angstrom": [[1.678, 2.718, 9.81], [1.681, 8.103, 9.578], [0.545, 3.571, 9.012], [0.992, 3.467, 12.232], [10.192, 4.306, 10.124], [8.618, 10.137, 12.754], [4.969, 2.322, 11.751], [4.433, 6.752, 5.425], [5.133, 9.379, 5.921], [5.406, 7.346, 14.429], [4.843, 5.475, 9.649], [10.196, 4.296, 11.728], [8.085, 9.259, 10.378], [8.955, 9.348, 7.062], [5.054, 9.9, 12.073], [5.259, 4.156, 5.481], [9.684, 6.976, 11.122], [7.838, 8.961, 11.966], [0.778, 9.67, 12.51], [5.123, 2.002, 10.162], [8.713, 3.844, 12.215], [8.358, 6.497, 8.315], [2.228, 9.948, 11.83], [6.169, 3.196, 12.37], [3.572, 3.15, 11.834], [4.256, 7.725, 7.862], [8.772, 6.495, 9.875], [10.396, 5.857, 12.071], [6.817, 6.023, 8.239], [5.158, 0.941, 12.587], [8.692, 7.634, 12.216], [6.322, 8.984, 12.524], [5.842, 0.682, 9.553], [9.848, 2.943, 8.038], [9.446, 10.3, 8.276], [3.583, 9.443, 12.583], [4.066, 5.213, 5.859], [2.102, 2.615, 11.385], [5.896, 3.523, 7.891], [5.955, 1.586, 5.966], [10.474, 4.151, 5.748], [6.244, 3.152, 6.345], [1.408, 8.662, 8.099], [2.59, 8.597, 5.858], [10.284, 9.016, 6.136], [8.441, 7.936, 7.635], [7.205, 4.282, 11.763], [9.874, 0.688, 10.771], [6.064, 0.06, 6.579], [7.864, 3.404, 6.159], [1.165, 8.214, 6.566], [2.559, 4.74, 5.411], [1.379, 4.453, 7.915], [7.44, 1.04, 9.582], [2.205, 1.059, 11.739], [1.242, 4.994, 6.363], [0.971, 6.608, 6.394], [2.533, 6.717, 9.486], [10.087, 0.305, 12.383], [8.764, 0.104, 9.722], [5.277, 9.96, 10.466], [7.08, 4.211, 10.154], [9.262, 3.897, 6.823], [3.867, 6.323, 8.652], [2.385, 9.31, 10.362], [5.434, 0.229, 8.079], [4.122, 8.143, 6.264], [0.326, 7.85, 10.413], [6.134, 4.733, 8.953], [9.126, 5.378, 7.465], [7.634, 10.082, 6.422], [3.843, 5.244, 7.458], [1.18, 6.897, 18.104], [5.583, 7.71, 23.772], [5.582, 10.434, 23.578], [5.806, 1.317, 20.994], [9.082, 7.71, 23.77], [7.334, 5.224, 25.533], [10.033, 4.418, 19.132], [7.504, 1.032, 21.946], [9.085, 10.433, 23.579], [0.332, 2.783, 25.583], [9.082, 3.931, 25.16], [9.101, 10.449, 21.37], [5.159, 8.283, 21.47], [3.832, 5.224, 25.533], [9.08, 2.459, 23.77], [7.022, 3.78, 19.217], [3.832, 8.033, 25.585], [7.332, 2.782, 25.589], [2.354, 0.238, 21.438], [8.884, 0.242, 19.335], [8.889, 2.776, 18.88], [9.084, 9.18, 25.162], [0.333, 8.032, 25.585], [0.333, 10.475, 25.536], [6.962, 6.704, 21.872], [2.091, 5.302, 21.297], [8.966, 8.581, 21.08], [7.906, 8.169, 17.964], [5.521, 5.086, 19.477], [7.18, 2.866, 16.991], [8.33, 6.326, 15.559], [0.331, 5.225, 25.533], [2.083, 3.93, 25.16], [9.054, 6.612, 21.206], [3.994, 6.587, 21.962], [3.374, 9.117, 21.403], [7.332, 10.473, 25.536], [3.932, 1.316, 21.891], [5.032, 7.603, 19.642], [9.084, 5.184, 23.576], [8.41, 4.844, 20.362], [2.083, 10.433, 23.578], [5.583, 5.184, 23.577], [5.583, 2.459, 23.773], [4.208, 9.879, 17.816], [5.583, 3.931, 25.16], [7.332, 6.595, 24.06], [6.368, 3.303, 21.183], [0.384, 0.736, 21.799], [0.397, 6.429, 21.992], [2.083, 2.459, 23.771], [2.563, 6.183, 19.516], [3.833, 2.783, 25.586], [3.832, 1.344, 24.061], [5.328, 4.971, 21.505], [7.333, 8.032, 25.587], [2.082, 5.184, 23.577], [2.083, 9.18, 25.161], [0.426, 5.032, 17.44], [0.889, 4.004, 20.446], [0.332, 6.594, 24.059], [5.583, 9.181, 25.162], [0.331, 1.344, 24.06], [2.082, 7.711, 23.769], [3.832, 10.474, 25.537], [4.129, 6.695, 12.17], [5.455, 7.397, 17.175], [4.269, 6.191, 18.161], [2.38, 0.919, 19.505], [7.332, 1.345, 24.062], [3.832, 6.595, 24.059], [5.959, 8.883, 18.311], [2.492, 10.286, 18.088], [10.133, 1.474, 13.445], [4.742, 2.242, 15.26], [10.472, 7.819, 16.64], [8.143, 1.157, 17.973], [7.886, 5.146, 17.805], [6.396, 1.817, 19.17], [9.266, 1.113, 16.663], [1.568, 8.871, 18.673], [3.95, 3.69, 15.622], [6.739, 5.673, 12.43], [6.266, 4.644, 15.089], [5.988, 9.836, 20.375], [0.722, 4.936, 15.237], [8.348, 9.173, 15.337], [1.8, 0.42, 16.695], [3.842, 4.889, 14.201], [6.899, 0.036, 17.37], [3.623, 4.067, 21.476], [8.2, 1.361, 14.505], [9.068, 3.76, 15.26], [2.717, 6.575, 16.933], [7.668, 4.43, 16.123], [10.138, 6.486, 19.464], [8.706, 7.874, 16.386], [4.49, 4.343, 17.217], [5.119, 6.068, 13.384], [2.239, 3.308, 15.771]]}, "structure_after_r2SCAN": {"cell_angstrom": [10.5, 10.5, 31.0], "elements": "O Si Si O O O Si O O O O Si O Si Si O Si Si O O O Si Si O O O O O O O O O Si O O O Si Si O O O Si O O O O Si O Si O Si O O O O Si O O Si Si O O Si Si O O Si O Si O O O Hf O O Hf O O Hf O O O Hf Hf Hf O O Hf O O Hf O O Hf O O O Hf O O O O O O Hf Hf O O O O O O O O O O O Hf Hf O O O O O O Hf Hf O O Hf O O Hf Hf Hf O O O O Hf O Hf Hf Hf Mo O O O Mo O O O O Mo O O O Pb O O O O O Pb O O Mo O Mo O Mo O", "tags": "1101111001111010111110111011011110010100000000110000011001111100100100001221221122211221221112221111111221112112122212211121221222112222211112211111111111111111111111111111", "positions_angstrom": [[1.669, 2.702, 9.803], [1.68, 8.104, 9.579], [0.545, 3.571, 9.012], [0.984, 3.452, 12.226], [10.198, 4.309, 10.128], [8.616, 10.19, 12.822], [4.957, 2.352, 11.755], [4.433, 6.752, 5.425], [5.133, 9.379, 5.921], [5.518, 7.366, 14.521], [4.845, 5.48, 9.647], [10.199, 4.298, 11.738], [8.091, 9.305, 10.414], [8.955, 9.348, 7.062], [5.062, 9.93, 12.091], [5.259, 4.156, 5.481], [9.676, 6.992, 11.126], [7.855, 9.016, 12.005], [0.783, 9.664, 12.501], [5.138, 2.024, 10.169], [8.721, 3.802, 12.21], [8.358, 6.497, 8.315], [2.235, 9.95, 11.826], [6.133, 3.253, 12.388], [3.558, 3.17, 11.823], [4.256, 7.725, 7.862], [8.758, 6.511, 9.882], [10.367, 5.861, 12.072], [6.817, 6.023, 8.239], [5.124, 0.976, 12.606], [8.72, 7.691, 12.231], [6.331, 9.022, 12.551], [5.852, 0.701, 9.552], [9.848, 2.943, 8.038], [9.446, 10.3, 8.276], [3.593, 9.431, 12.571], [4.066, 5.213, 5.859], [2.095, 2.615, 11.379], [5.896, 3.523, 7.891], [5.955, 1.586, 5.966], [10.474, 4.151, 5.748], [6.244, 3.152, 6.345], [1.408, 8.662, 8.099], [2.59, 8.597, 5.858], [10.284, 9.016, 6.136], [8.441, 7.936, 7.635], [7.222, 4.283, 11.774], [9.866, 0.713, 10.804], [6.064, 0.06, 6.579], [7.864, 3.404, 6.159], [1.165, 8.214, 6.566], [2.559, 4.74, 5.411], [1.379, 4.453, 7.915], [7.45, 1.062, 9.557], [2.23, 1.057, 11.725], [1.242, 4.994, 6.363], [0.971, 6.608, 6.394], [2.538, 6.721, 9.492], [10.096, 0.31, 12.418], [8.774, 0.128, 9.73], [5.295, 9.992, 10.485], [7.077, 4.219, 10.165], [9.262, 3.897, 6.823], [3.867, 6.323, 8.652], [2.387, 9.314, 10.356], [5.434, 0.229, 8.079], [4.122, 8.143, 6.264], [0.324, 7.848, 10.405], [6.134, 4.733, 8.953], [9.126, 5.378, 7.465], [7.634, 10.082, 6.422], [3.843, 5.244, 7.458], [1.356, 7.36, 18.392], [5.719, 8.384, 24.089], [5.717, 11.107, 23.895], [5.95, 2.013, 21.234], [9.218, 8.383, 24.087], [7.47, 5.897, 25.85], [10.13, 4.996, 19.462], [7.62, 1.71, 22.248], [9.221, 11.107, 23.896], [0.468, 3.456, 25.9], [9.218, 4.604, 25.477], [9.221, 11.117, 21.711], [5.275, 8.958, 21.758], [3.967, 5.898, 25.85], [9.216, 3.133, 24.087], [7.065, 4.462, 19.344], [3.967, 8.706, 25.902], [7.468, 3.456, 25.905], [2.473, 0.923, 21.758], [9.075, 0.851, 19.669], [8.948, 3.363, 19.279], [9.22, 9.853, 25.479], [0.469, 8.706, 25.902], [0.469, 11.148, 25.852], [7.113, 7.368, 22.193], [2.239, 5.968, 21.611], [9.131, 9.236, 21.407], [7.96, 8.659, 18.204], [5.724, 5.887, 19.852], [7.597, 3.335, 17.146], [8.142, 6.881, 15.756], [0.467, 5.898, 25.85], [2.219, 4.603, 25.477], [9.199, 7.262, 21.487], [4.146, 7.271, 22.27], [3.494, 9.802, 21.676], [7.468, 11.146, 25.852], [4.072, 1.986, 22.158], [5.144, 8.316, 19.918], [9.22, 5.857, 23.893], [8.478, 5.574, 20.561], [2.219, 11.106, 23.895], [5.719, 5.858, 23.894], [5.719, 3.133, 24.09], [4.41, 10.764, 18.197], [5.719, 4.604, 25.477], [7.468, 7.269, 24.376], [6.512, 3.966, 21.392], [0.498, 1.411, 22.139], [0.538, 7.102, 22.299], [2.219, 3.132, 24.087], [2.772, 6.82, 19.795], [3.968, 3.457, 25.903], [3.968, 2.017, 24.378], [5.522, 5.625, 21.841], [7.469, 8.705, 25.904], [2.217, 5.857, 23.894], [2.219, 9.853, 25.478], [0.685, 5.463, 17.825], [1.004, 4.673, 20.806], [0.467, 7.268, 24.376], [5.719, 9.854, 25.479], [0.467, 2.018, 24.377], [2.218, 8.384, 24.086], [3.968, 11.147, 25.853], [4.147, 6.524, 12.399], [5.406, 8.212, 17.438], [4.507, 6.831, 18.478], [2.272, 1.406, 19.786], [7.467, 2.018, 24.378], [3.968, 7.269, 24.376], [6.076, 9.619, 18.617], [2.638, 10.937, 18.301], [10.258, 1.446, 13.507], [5.244, 2.473, 15.954], [10.502, 8.077, 16.902], [8.413, 1.763, 18.266], [8.267, 5.601, 17.967], [6.442, 2.498, 19.375], [9.596, 1.622, 17.017], [1.877, 9.354, 18.55], [4.676, 4.042, 16.164], [6.828, 5.691, 12.461], [6.539, 4.795, 15.173], [6.164, 10.503, 20.67], [1.587, 5.354, 15.767], [8.584, 9.687, 15.624], [2.037, 1.151, 16.904], [4.117, 4.855, 14.553], [7.151, 0.646, 17.671], [3.787, 4.762, 21.784], [8.466, 1.476, 14.777], [9.412, 4.384, 15.407], [2.915, 6.804, 17.175], [8.001, 4.895, 16.249], [10.357, 7.097, 19.742], [8.764, 8.31, 16.65], [5.386, 4.991, 17.611], [5.276, 6.025, 13.546], [3.022, 3.832, 16.694]]}, "run_times": ["melt and quench of 2 cells with the learned potential PET-MAD, 64 runs (172 atoms): 2,298 to 9,386 s each on 4 vCPUs (AMD EPYC, Intel Xeon).", "r²SCAN relaxation, 128 runs (172 atoms): 112 to 1,208 s each on 16 vCPUs (AMD EPYC, Intel Xeon).", "HSE06 single point, 4 runs (172 atoms): 526 to 946 s each on 16 vCPUs (AMD EPYC, Intel Xeon)."]}